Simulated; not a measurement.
{"formula": "Zr2Cr3Si", "space_group": "Cmcm", "property": "magnetic moments under pressure", "method": {"name": "r²SCAN, from cells of slightly less and more volume with the shape and atoms relaxed, at 0 K", "program": "dft", "known_error": "In our tests of r²SCAN on three strongly magnetic metals, the net moment's fall with pressure was within 12% of the measured one in two of them, but three times too small in YFe₂, and in 29 crystals whose d ln m/d ln V was 1 or more, another meta-GGA found no magnetic order in half, and typically differed by a factor of two in the rest."}, "notes": ["r²SCAN can give V, Cr or Mn moments that are too large, or that the real metal lacks, and may then make it far too soft. In one test, on ten metals in which a third or more of the atoms were of those elements and had at least 1 μB, three bulk moduli were 24 to 43% below the measured ones, and the rest within 18%.", "The remaining notes are on the crystal's structure and ground state.", "r²SCAN puts the magnetic metals Cr, Fe and Co too low in energy beside many of their compounds, so one that has been made can seem unstable, most of all where that element is among its competing phases.", "A non-collinear magnetic order, of which none was calculated, may be lower.", "r²SCAN can give a metal moments that are too large, or that the real one lacks, and can choose the wrong order.", "r²SCAN's large moments on Cr made several metals' volumes over 5% too large in our tests."], "values": {"log_moment_slope_with_log_volume": 1.67, "hydrostatic_bulk_modulus_GPa": 104}, "structure": {"cell": {"a": 5.393, "b": 8.705, "c": 8.362}, "sites": [["Zr", "8f", 0, 0.3356, 0.0576], ["Cr", "4c", 0, 0.8272, 0.25], ["Cr", "8g", 0.2475, 0.587, 0.25], ["Si", "4a", 0, 0, 0]], "relaxed_in": "r²SCAN", "starting_structure": "a calculated one from the Alexandria database"}, "ground_state": {"method": "r²SCAN", "program": "dft", "energy_above_hull_meV_per_atom": 208, "magnetic_order": "ferrimagnetic"}, "notes_on_the_results": {"notes": ["With 2% less and more volume (steps of 0.02 in ln V), and the shape and atoms relaxed, in the same magnetic order, the pressure changes by +2.15 and −2.02 GPa, which is a bulk modulus of 104 GPa. Each 1% of volume changes a by 0.31%, b by 0.41% and c by 0.28%.", "The integral of the spin density's size, which is 1.65 μB per atom, changes by −3.47% when squeezed and by +3.21% when stretched, so d ln m/d ln V is 1.67. The net moment changes by −0.080 and +0.070 μB per formula unit.", "The remaining notes are on the crystal's structure and ground state.", "The crystal's relaxation began in space group P6_3/mmc with 12 atoms in the primitive cell, and didn't keep that symmetry."]}, "run_times": {"this_property": ["r²SCAN relaxation in a fixed cell, 6 runs (12 atoms, 500 k-points, spin-polarised): from 22 s to 79 s (both of those: 3 steps) on 16 vCPUs, summing to 5.1 min."]}}